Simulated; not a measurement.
{"material": "amorphous Ga₀.₈Zr₀.₂O₁.₆ on GaN", "family": "amorphous insulators on GaN and silicon carbide", "design": {"channel": "GaN", "host": "Ga", "guest": "Zr", "share": 0.2, "nitrogen": 0}, "what": "one periodic stack of amorphous Ga₀.₈Zr₀.₂O₁.₆ and GaN(0001), with two interfaces", "formula": "Ga156Zr9H18N120O81", "method": "Quenched from the melt with the learned potential PET-MAD, and partly relaxed in r²SCAN with the channel's inner planes held. The barriers use this stack's line-up, HSE06 edges for the channel, and dielectric-dependent PBE0 edges for the vibrating glass. The channel is two mirrored halves, whose backs are capped with hydrogen and face each other across a gap.", "check_against_measurements": {"summary": "Barriers for holes were compared with 18 photoemission values from three groups, mostly of simple oxides on GaN. A change of insulator within one group's values was 0.63 eV off, against 1.03 eV for predicting no change, but among the metal oxides alone it was hardly better than predicting no change. Barriers for electrons failed the same check (1.6 eV off, no better than no change), and oxynitrides, the interface's own dipole and the other properties are unchecked.", "properties": {"barrier for holes": {"bar": "missed, with an error in a change of 0.63 eV, where 0.5 was allowed and predicting no change gives 1.03", "least_change_taken_as_resolved": "0.65 eV"}}, "failed": {"barrier for electrons": "an error in a change of 1.63 eV, against a bar of 0.50 and 1.60 for predicting no change"}}, "known_limit": "Against 12 measured cases on GaN and SiC, ten of this method's conduction edges were within about 0.8 eV, as often high as low. MgO's was about 3 eV too low, and that of an oxide of Al and Ti 1.5 eV too high. So a change in the barrier for electrons between insulators was no better than predicting none.", "caveats": ["By our own rule, a cell is partly crystallised if its cations' strongest Bragg peak is over half a perfect crystal's. Glassy ones have 0.15 to 0.4 of it, and some lie between.", "The hybrid's gaps of these glasses can miss those of real films by about 2 eV either way. Silica's is 9.9 eV against a measured 8.9 (Afanas'ev and Stesmans, 2000), and MgO's barriers on GaN are 2.3 eV for holes and 0.1 for electrons, against a measured 1.2 and 2.8 (Supardan and colleagues, 2019)."], "against_photoemission": "This very pair wasn't compared. In the check's Ga₂O₃ on GaN, the insulator's conduction edge over the channel's valence edge is 0.38 eV below one group's measured value, and the barrier for holes is within 0.1 eV of one group's measured value. This design may miss by another amount.", "quench_ps": 13.8, "partly_crystallised": false, "strongest_bragg_peak_of_the_cations": 0.269, "barriers_ev": {"electrons": 0.784, "holes": 1.187}, "r2scan_gap_at_one_k_point_ev": 1.779, "largest_force_left_ev_angstrom": 0.081, "structure_from_learned_potential": {"lattice_angstrom": [[9.567, 5.524, 0.0], [-9.567, 5.524, 0.0], [0.0, 0.0, 45.737]], "sites_fractional": [["Ga", 0.0004, 0.499, 0.6127], ["Ga", 0.1633, 0.8343, 0.6149], ["Ga", 0.9991, 0.004, 0.6139], ["Ga", 0.1664, 0.3361, 0.6123], ["Ga", 0.3328, 0.6713, 0.6113], ["Ga", 0.3304, 0.1685, 0.6148], ["Ga", 0.4977, 0.5048, 0.6112], ["Ga", 0.6664, 0.8347, 0.6152], ["Ga", 0.5011, 0.0043, 0.6155], ["Ga", 0.6684, 0.3372, 0.6129], ["Ga", 0.8377, 0.6706, 0.614], ["Ga", 0.8298, 0.1665, 0.6145], ["N", 0.1636, 0.6684, 0.599], ["N", 0.3334, 0.0024, 0.6008], ["N", 0.1663, 0.1687, 0.5993], ["N", 0.3312, 0.5035, 0.5979], ["N", 0.5028, 0.8395, 0.5998], ["N", 0.4993, 0.3352, 0.5999], ["N", 0.6698, 0.6698, 0.5999], ["N", 0.8315, 0.0013, 0.5998], ["N", 0.6645, 0.1687, 0.6], ["N", 0.834, 0.5025, 0.5992], ["N", 0.0007, 0.8382, 0.5998], ["N", 0.9966, 0.3305, 0.5991], ["Ga", 0.1659, 0.667, 0.5566], ["Ga", 0.3336, 0.0003, 0.5577], ["Ga", 0.1667, 0.1666, 0.5569], ["Ga", 0.3327, 0.5003, 0.5559], ["Ga", 0.5014, 0.835, 0.5571], ["Ga", 0.4996, 0.3329, 0.557], ["Ga", 0.668, 0.6679, 0.5571], ["Ga", 0.8332, 0.0001, 0.5573], ["Ga", 0.6662, 0.1664, 0.5571], ["Ga", 0.8334, 0.5005, 0.5567], ["Ga", 0.0004, 0.8342, 0.5571], ["Ga", 0.9992, 0.3325, 0.5567], ["N", 0.0, 0.5, 0.5427], ["N", 0.1667, 0.8333, 0.5427], ["N", 0.0, 0.0, 0.5427], ["N", 0.1667, 0.3333, 0.5427], ["N", 0.3333, 0.6667, 0.5427], ["N", 0.3333, 0.1667, 0.5427], ["N", 0.5, 0.5, 0.5427], ["N", 0.6667, 0.8333, 0.5427], ["N", 0.5, 0.0, 0.5427], ["N", 0.6667, 0.3333, 0.5427], ["N", 0.8333, 0.6667, 0.5427], ["N", 0.8333, 0.1667, 0.5427], ["Ga", 0.0, 0.5, 0.4999], ["Ga", 0.1667, 0.8333, 0.4999], ["Ga", 0.0, 0.0, 0.4999], ["Ga", 0.1667, 0.3333, 0.4999], ["Ga", 0.3333, 0.6667, 0.4999], ["Ga", 0.3333, 0.1667, 0.4999], ["Ga", 0.5, 0.5, 0.4999], ["Ga", 0.6667, 0.8333, 0.4999], ["Ga", 0.5, 0.0, 0.4999], ["Ga", 0.6667, 0.3333, 0.4999], ["Ga", 0.8333, 0.6667, 0.4999], ["Ga", 0.8333, 0.1667, 0.4999], ["N", 0.1667, 0.6667, 0.4859], ["N", 0.3333, 1.0, 0.4859], ["N", 0.1667, 0.1667, 0.4859], ["N", 0.3333, 0.5, 0.4859], ["N", 0.5, 0.8333, 0.4859], ["N", 0.5, 0.3333, 0.4859], ["N", 0.6667, 0.6667, 0.4859], ["N", 0.8333, 1.0, 0.4859], ["N", 0.6667, 0.1667, 0.4859], ["N", 0.8333, 0.5, 0.4859], ["N", 0.0, 0.8333, 0.4859], ["N", 1.0, 0.3333, 0.4859], ["Ga", 0.1667, 0.6667, 0.4431], ["Ga", 0.3333, 1.0, 0.4431], ["Ga", 0.1667, 0.1667, 0.4431], ["Ga", 0.3333, 0.5, 0.4431], ["Ga", 0.5, 0.8333, 0.4431], ["Ga", 0.5, 0.3333, 0.4431], ["Ga", 0.6667, 0.6667, 0.4431], ["Ga", 0.8333, 1.0, 0.4431], ["Ga", 0.6667, 0.1667, 0.4431], ["Ga", 0.8333, 0.5, 0.4431], ["Ga", 0.0, 0.8333, 0.4431], ["Ga", 1.0, 0.3333, 0.4431], ["N", 0.0, 0.5, 0.4291], ["N", 0.1667, 0.8333, 0.4291], ["N", 0.0, 0.0, 0.4291], ["N", 0.1667, 0.3333, 0.4291], ["N", 0.3333, 0.6667, 0.4291], ["N", 0.3333, 0.1667, 0.4291], ["N", 0.5, 0.5, 0.4291], ["N", 0.6667, 0.8333, 0.4291], ["N", 0.5, 0.0, 0.4291], ["N", 0.6667, 0.3333, 0.4291], ["N", 0.8333, 0.6667, 0.4291], ["N", 0.8333, 0.1667, 0.4291], ["Ga", 0.0, 0.5, 0.3863], ["Ga", 0.1667, 0.8333, 0.3863], ["Ga", 0.0, 0.0, 0.3863], ["Ga", 0.1667, 0.3333, 0.3863], ["Ga", 0.3333, 0.6667, 0.3863], ["Ga", 0.3333, 0.1667, 0.3863], ["Ga", 0.5, 0.5, 0.3863], ["Ga", 0.6667, 0.8333, 0.3863], ["Ga", 0.5, 0.0, 0.3863], ["Ga", 0.6667, 0.3333, 0.3863], ["Ga", 0.8333, 0.6667, 0.3863], ["Ga", 0.8333, 0.1667, 0.3863], ["N", 0.1667, 0.6667, 0.3723], ["N", 0.3333, 1.0, 0.3723], ["N", 0.1667, 0.1667, 0.3723], ["N", 0.3333, 0.5, 0.3723], ["N", 0.5, 0.8333, 0.3723], ["N", 0.5, 0.3333, 0.3723], ["N", 0.6667, 0.6667, 0.3723], ["N", 0.8333, 1.0, 0.3723], ["N", 0.6667, 0.1667, 0.3723], ["N", 0.8333, 0.5, 0.3723], ["N", 0.0, 0.8333, 0.3723], ["N", 1.0, 0.3333, 0.3723], ["H", 0.3333, 1.0, 0.35], ["H", 0.1667, 0.1667, 0.35], ["H", 0.3333, 0.5, 0.35], ["H", 0.5, 0.8333, 0.35], ["H", 0.6667, 0.6667, 0.35], ["H", 0.6667, 0.1667, 0.35], ["H", 0.8333, 0.5, 0.35], ["H", 0.0, 0.8333, 0.35], ["H", 1.0, 0.3333, 0.35], ["Ga", 0.0086, 0.5031, 0.0024], ["Ga", 0.1653, 0.835, 0.0006], ["Ga", 0.0005, 0.0008, 0.0018], ["Ga", 0.1673, 0.3316, 0.0009], ["Ga", 0.332, 0.6678, 0.002], ["Ga", 0.3363, 0.1656, 0.9997], ["Ga", 0.4985, 0.496, 1.0], ["Ga", 0.6682, 0.8327, 0.9997], ["Ga", 0.5045, 0.0041, 0.9999], ["Ga", 0.6745, 0.3348, 0.9976], ["Ga", 0.8381, 0.6692, 0.9991], ["Ga", 0.8343, 0.1673, 0.0015], ["N", 0.1701, 0.6726, 0.0155], ["N", 0.3353, 0.0, 0.014], ["N", 0.1699, 0.1663, 0.0145], ["N", 0.3337, 0.499, 0.0144], ["N", 0.5024, 0.8353, 0.0136], ["N", 0.506, 0.3334, 0.0126], ["N", 0.6674, 0.6636, 0.0129], ["N", 0.8318, 0.9987, 0.0145], ["N", 0.6698, 0.1702, 0.0143], ["N", 0.837, 0.5017, 0.0133], ["N", 0.9991, 0.8341, 0.0147], ["N", 0.0026, 0.3328, 0.0148], ["Ga", 0.1673, 0.6679, 0.0576], ["Ga", 0.3337, 0.0001, 0.0566], ["Ga", 0.1675, 0.1666, 0.057], ["Ga", 0.3334, 0.4996, 0.057], ["Ga", 0.5008, 0.8343, 0.0566], ["Ga", 0.5013, 0.3332, 0.0561], ["Ga", 0.6671, 0.6663, 0.0562], ["Ga", 0.8328, 0.9994, 0.057], ["Ga", 0.6669, 0.1676, 0.0568], ["Ga", 0.833, 0.5, 0.0563], ["Ga", 0.9997, 0.833, 0.0571], ["Ga", 0.0005, 0.3331, 0.0573], ["N", 0.0, 0.5, 0.0708], ["N", 0.1667, 0.8333, 0.0708], ["N", 0.0, 0.0, 0.0708], ["N", 0.1667, 0.3333, 0.0708], ["N", 0.3333, 0.6667, 0.0708], ["N", 0.3333, 0.1667, 0.0708], ["N", 0.5, 0.5, 0.0708], ["N", 0.6667, 0.8333, 0.0708], ["N", 0.5, 0.0, 0.0708], ["N", 0.6667, 0.3333, 0.0708], ["N", 0.8333, 0.6667, 0.0708], ["N", 0.8333, 0.1667, 0.0708], ["Ga", 0.0, 0.5, 0.1136], ["Ga", 0.1667, 0.8333, 0.1136], ["Ga", 0.0, 0.0, 0.1136], ["Ga", 0.1667, 0.3333, 0.1136], ["Ga", 0.3333, 0.6667, 0.1136], ["Ga", 0.3333, 0.1667, 0.1136], ["Ga", 0.5, 0.5, 0.1136], ["Ga", 0.6667, 0.8333, 0.1136], ["Ga", 0.5, 0.0, 0.1136], ["Ga", 0.6667, 0.3333, 0.1136], ["Ga", 0.8333, 0.6667, 0.1136], ["Ga", 0.8333, 0.1667, 0.1136], ["N", 0.1667, 0.6667, 0.1276], ["N", 0.3333, 1.0, 0.1276], ["N", 0.1667, 0.1667, 0.1276], ["N", 0.3333, 0.5, 0.1276], ["N", 0.5, 0.8333, 0.1276], ["N", 0.5, 0.3333, 0.1276], ["N", 0.6667, 0.6667, 0.1276], ["N", 0.8333, 1.0, 0.1276], ["N", 0.6667, 0.1667, 0.1276], ["N", 0.8333, 0.5, 0.1276], ["N", 0.0, 0.8333, 0.1276], ["N", 1.0, 0.3333, 0.1276], ["Ga", 0.1667, 0.6667, 0.1704], ["Ga", 0.3333, 1.0, 0.1704], ["Ga", 0.1667, 0.1667, 0.1704], ["Ga", 0.3333, 0.5, 0.1704], ["Ga", 0.5, 0.8333, 0.1704], ["Ga", 0.5, 0.3333, 0.1704], ["Ga", 0.6667, 0.6667, 0.1704], ["Ga", 0.8333, 1.0, 0.1704], ["Ga", 0.6667, 0.1667, 0.1704], ["Ga", 0.8333, 0.5, 0.1704], ["Ga", 0.0, 0.8333, 0.1704], ["Ga", 1.0, 0.3333, 0.1704], ["N", 0.0, 0.5, 0.1843], ["N", 0.1667, 0.8333, 0.1843], ["N", 0.0, 0.0, 0.1843], ["N", 0.1667, 0.3333, 0.1843], ["N", 0.3333, 0.6667, 0.1843], ["N", 0.3333, 0.1667, 0.1843], ["N", 0.5, 0.5, 0.1843], ["N", 0.6667, 0.8333, 0.1843], ["N", 0.5, 0.0, 0.1843], ["N", 0.6667, 0.3333, 0.1843], ["N", 0.8333, 0.6667, 0.1843], ["N", 0.8333, 0.1667, 0.1843], ["Ga", 0.0, 0.5, 0.2271], ["Ga", 0.1667, 0.8333, 0.2271], ["Ga", 0.0, 0.0, 0.2271], ["Ga", 0.1667, 0.3333, 0.2271], ["Ga", 0.3333, 0.6667, 0.2271], ["Ga", 0.3333, 0.1667, 0.2271], ["Ga", 0.5, 0.5, 0.2271], ["Ga", 0.6667, 0.8333, 0.2271], ["Ga", 0.5, 0.0, 0.2271], ["Ga", 0.6667, 0.3333, 0.2271], ["Ga", 0.8333, 0.6667, 0.2271], ["Ga", 0.8333, 0.1667, 0.2271], ["N", 0.1667, 0.6667, 0.2411], ["N", 0.3333, 1.0, 0.2411], ["N", 0.1667, 0.1667, 0.2411], ["N", 0.3333, 0.5, 0.2411], ["N", 0.5, 0.8333, 0.2411], ["N", 0.5, 0.3333, 0.2411], ["N", 0.6667, 0.6667, 0.2411], ["N", 0.8333, 1.0, 0.2411], ["N", 0.6667, 0.1667, 0.2411], ["N", 0.8333, 0.5, 0.2411], ["N", 0.0, 0.8333, 0.2411], ["N", 1.0, 0.3333, 0.2411], ["H", 0.3333, 1.0, 0.2634], ["H", 0.1667, 0.1667, 0.2634], ["H", 0.3333, 0.5, 0.2634], ["H", 0.5, 0.8333, 0.2634], ["H", 0.6667, 0.6667, 0.2634], ["H", 0.6667, 0.1667, 0.2634], ["H", 0.8333, 0.5, 0.2634], ["H", 0.0, 0.8333, 0.2634], ["H", 1.0, 0.3333, 0.2634], ["O", 0.7414, 0.6963, 0.7922], ["Ga", 0.9873, 0.1588, 0.9442], ["Zr", 0.6617, 0.1511, 0.6869], ["O", 0.0041, 0.1922, 0.6935], ["Ga", 0.1031, 0.7546, 0.7903], ["O", 0.7924, 0.4592, 0.8694], ["O", 0.6721, 0.3453, 0.6545], ["O", 0.8625, 0.9824, 0.7521], ["O", 0.4816, 0.5135, 0.6511], ["O", 0.1101, 0.9531, 0.7035], ["O", 0.4104, 0.8529, 0.8622], ["O", 0.2426, 0.5418, 0.9057], ["O", 0.4601, 0.4803, 0.9586], ["Ga", 0.0952, 0.1542, 0.8182], ["Ga", 0.1434, 0.1187, 0.8863], ["Zr", 0.0456, 0.457, 0.8135], ["Ga", 0.8495, 0.5011, 0.6729], ["O", 0.3935, 0.7567, 0.7562], ["Ga", 0.8258, 0.1161, 0.8855], ["Zr", 0.1592, 0.1519, 0.6847], ["O", 0.4689, 0.362, 0.7532], ["Ga", 0.0028, 0.8657, 0.9386], ["O", 0.2804, 0.3, 0.9033], ["O", 0.6414, 0.7943, 0.9599], ["O", 0.5306, 0.2299, 0.7051], ["O", 0.7327, 0.035, 0.7055], ["O", 0.6828, 0.0103, 0.9137], ["Ga", 0.8782, 0.5187, 0.9448], ["O", 0.9906, 0.1402, 0.9047], ["O", 0.7454, 0.474, 0.7604], ["Ga", 0.3856, 0.8064, 0.8223], ["Ga", 0.4686, 0.6439, 0.9456], ["Ga", 0.3829, 0.7092, 0.8881], ["O", 0.4942, 0.0019, 0.6575], ["O", 0.3264, 0.1922, 0.6549], ["O", 0.8362, 0.1625, 0.961], ["O", 0.8563, 0.8357, 0.911], ["O", 0.5356, 0.1992, 0.7855], ["O", 0.2175, 0.121, 0.7973], ["Ga", 0.7064, 0.8591, 0.9211], ["Ga", 0.742, 0.9931, 0.8249], ["Ga", 0.3253, 0.8322, 0.668], ["O", 0.3063, 0.8035, 0.9169], ["O", 0.8715, 0.6766, 0.9583], ["O", 0.4689, 0.5538, 0.7921], ["Ga", 0.7692, 0.0771, 0.7478], ["Zr", 0.5654, 0.63, 0.8313], ["Ga", 0.3286, 0.5198, 0.6707], ["O", 0.1811, 0.1693, 0.7331], ["O", 0.3211, 0.6513, 0.9617], ["O", 0.5159, 0.0416, 0.9604], ["O", 0.467, 0.6454, 0.7], ["Zr", 0.5315, 0.0698, 0.8685], ["O", 0.9982, 0.5807, 0.9125], ["O", 0.3372, 0.682, 0.6514], ["O", 0.7022, 0.0608, 0.791], ["Ga", 0.4968, 0.2059, 0.7453], ["Zr", 0.3335, 0.9901, 0.9335], ["O", 0.1701, 0.8321, 0.6548], ["O", 0.5087, 0.1243, 0.9086], ["Ga", 0.3183, 0.6409, 0.7205], ["O", 0.5825, 0.0758, 0.7368], ["O", 0.6544, 0.5386, 0.6944], ["O", 0.7211, 0.1273, 0.8515], ["O", 0.8327, 0.3801, 0.8132], ["Ga", 0.8838, 0.8609, 0.8686], ["O", 0.3436, 0.1732, 0.9591], ["Ga", 0.8388, 0.9999, 0.677], ["Ga", 0.9657, 0.79, 0.6866], ["Ga", 0.7181, 0.234, 0.7893], ["Ga", 0.1738, 0.6249, 0.9332], ["O", 0.1724, 0.3552, 0.6524], ["O", 0.6831, 0.8389, 0.6552], ["O", 0.1647, 0.9988, 0.9157], ["O", 0.8049, 0.1482, 0.6547], ["O", 0.84, 0.3498, 0.6992], ["O", 0.9774, 0.4662, 0.6524], ["Ga", 0.4104, 0.9181, 0.7402], ["Ga", 0.1467, 0.9967, 0.7437], ["O", 0.064, 0.9714, 0.8604], ["Zr", 0.8029, 0.5441, 0.8325], ["O", 0.0572, 0.5851, 0.77], ["O", 0.261, 0.6229, 0.8117], ["O", 0.1787, 0.5086, 0.6963], ["O", 0.8267, 0.8344, 0.6972], ["Ga", 0.9306, 0.4374, 0.8847], ["O", 0.0333, 0.5228, 0.9628], ["O", 0.1593, 0.8553, 0.9606], ["O", 0.0004, 0.0163, 0.6543], ["O", 0.9789, 0.9963, 0.9613], ["O", 0.7802, 0.9494, 0.8649], ["O", 0.9435, 0.6247, 0.7058], ["O", 0.8353, 0.2757, 0.7556], ["O", 0.4306, 0.1147, 0.8421], ["Ga", 0.6859, 0.1657, 0.9366], ["O", 0.7222, 0.3477, 0.9567], ["O", 0.0708, 0.3033, 0.8045], ["O", 0.2649, 0.4841, 0.7484], ["O", 0.8697, 0.6645, 0.6538], ["O", 0.3238, 0.81, 0.7077], ["O", 0.2937, 0.886, 0.8024], ["O", 0.061, 0.4344, 0.8592], ["Ga", 0.3169, 0.3098, 0.9419], ["O", 0.831, 0.2716, 0.9057], ["Ga", 0.6082, 0.5057, 0.7774], ["Ga", 0.3463, 0.6011, 0.7791], ["Ga", 0.3106, 0.3529, 0.738], ["Zr", 0.5102, 0.3651, 0.6772], ["O", 0.3964, 0.5713, 0.8594], ["Ga", 0.8697, 0.8733, 0.78], ["Zr", 0.898, 0.4795, 0.7397], ["O", 0.1556, 0.2999, 0.9602], ["O", 0.0106, 0.6571, 0.8232], ["O", 0.033, 0.8549, 0.7697], ["O", 0.3269, 0.0242, 0.7501], ["O", 0.5314, 0.7134, 0.9089], ["O", 0.7546, 0.6912, 0.8525], ["Ga", 0.3588, 0.0883, 0.8049], ["Ga", 0.2287, 0.4131, 0.8746], ["O", 0.3336, 0.3564, 0.6971], ["Ga", 0.0221, 0.3568, 0.6775], ["Ga", 0.646, 0.6997, 0.6849], ["O", 0.5633, 0.8157, 0.8214], ["O", 0.9094, 0.9939, 0.8133], ["O", 0.6021, 0.4645, 0.819], ["O", 0.167, 0.2445, 0.8546]]}, "structure_after_r2scan": {"lattice_angstrom": [[9.567, 5.524, 0.0], [-9.567, 5.524, 0.0], [0.0, 0.0, 45.737]], "sites_fractional": [["Ga", 0.9997, 0.4974, 0.6124], ["Ga", 0.1635, 0.8331, 0.6143], ["Ga", 0.9979, 0.0021, 0.6135], ["Ga", 0.165, 0.3341, 0.6121], ["Ga", 0.3317, 0.6691, 0.611], ["Ga", 0.3293, 0.1668, 0.6146], ["Ga", 0.4965, 0.5029, 0.6112], ["Ga", 0.6653, 0.8329, 0.6149], ["Ga", 0.5001, 0.0026, 0.6153], ["Ga", 0.6672, 0.3359, 0.6129], ["Ga", 0.8373, 0.669, 0.6139], ["Ga", 0.8288, 0.1648, 0.6143], ["N", 0.1628, 0.6665, 0.5987], ["N", 0.3335, 0.0019, 0.6005], ["N", 0.1654, 0.1672, 0.5992], ["N", 0.3302, 0.5017, 0.5978], ["N", 0.5017, 0.8379, 0.5997], ["N", 0.4984, 0.3338, 0.5999], ["N", 0.669, 0.6681, 0.6], ["N", 0.8304, 0.9998, 0.5997], ["N", 0.6639, 0.1676, 0.6001], ["N", 0.8332, 0.5011, 0.5992], ["N", 0.0, 0.8366, 0.5997], ["N", 0.9957, 0.3289, 0.5989], ["Ga", 0.1658, 0.6668, 0.5565], ["Ga", 0.3337, 0.0004, 0.5576], ["Ga", 0.1666, 0.1665, 0.5568], ["Ga", 0.3326, 0.5001, 0.5559], ["Ga", 0.5012, 0.8349, 0.5571], ["Ga", 0.4995, 0.3328, 0.557], ["Ga", 0.6679, 0.6677, 0.5571], ["Ga", 0.833, 0.0001, 0.5572], ["Ga", 0.6661, 0.1663, 0.5572], ["Ga", 0.8333, 0.5004, 0.5567], ["Ga", 0.0003, 0.8339, 0.5571], ["Ga", 0.9991, 0.3323, 0.5567], ["N", 0.0, 0.5, 0.5427], ["N", 0.1667, 0.8333, 0.5427], ["N", 0.0, 0.0, 0.5427], ["N", 0.1667, 0.3333, 0.5427], ["N", 0.3333, 0.6667, 0.5427], ["N", 0.3333, 0.1667, 0.5427], ["N", 0.5, 0.5, 0.5427], ["N", 0.6667, 0.8333, 0.5427], ["N", 0.5, 0.0, 0.5427], ["N", 0.6667, 0.3333, 0.5427], ["N", 0.8333, 0.6667, 0.5427], ["N", 0.8333, 0.1667, 0.5427], ["Ga", 0.0, 0.5, 0.4999], ["Ga", 0.1667, 0.8333, 0.4999], ["Ga", 0.0, 0.0, 0.4999], ["Ga", 0.1667, 0.3333, 0.4999], ["Ga", 0.3333, 0.6667, 0.4999], ["Ga", 0.3333, 0.1667, 0.4999], ["Ga", 0.5, 0.5, 0.4999], ["Ga", 0.6667, 0.8333, 0.4999], ["Ga", 0.5, 0.0, 0.4999], ["Ga", 0.6667, 0.3333, 0.4999], ["Ga", 0.8333, 0.6667, 0.4999], ["Ga", 0.8333, 0.1667, 0.4999], ["N", 0.1667, 0.6667, 0.4859], ["N", 0.3333, 1.0, 0.4859], ["N", 0.1667, 0.1667, 0.4859], ["N", 0.3333, 0.5, 0.4859], ["N", 0.5, 0.8333, 0.4859], ["N", 0.5, 0.3333, 0.4859], ["N", 0.6667, 0.6667, 0.4859], ["N", 0.8333, 1.0, 0.4859], ["N", 0.6667, 0.1667, 0.4859], ["N", 0.8333, 0.5, 0.4859], ["N", 0.0, 0.8333, 0.4859], ["N", 1.0, 0.3333, 0.4859], ["Ga", 0.1667, 0.6667, 0.4431], ["Ga", 0.3333, 1.0, 0.4431], ["Ga", 0.1667, 0.1667, 0.4431], ["Ga", 0.3333, 0.5, 0.4431], ["Ga", 0.5, 0.8333, 0.4431], ["Ga", 0.5, 0.3333, 0.4431], ["Ga", 0.6667, 0.6667, 0.4431], ["Ga", 0.8333, 1.0, 0.4431], ["Ga", 0.6667, 0.1667, 0.4431], ["Ga", 0.8333, 0.5, 0.4431], ["Ga", 0.0, 0.8333, 0.4431], ["Ga", 1.0, 0.3333, 0.4431], ["N", 0.0, 0.5, 0.4291], ["N", 0.1667, 0.8333, 0.4291], ["N", 0.0, 0.0, 0.4291], ["N", 0.1667, 0.3333, 0.4291], ["N", 0.3333, 0.6667, 0.4291], ["N", 0.3333, 0.1667, 0.4291], ["N", 0.5, 0.5, 0.4291], ["N", 0.6667, 0.8333, 0.4291], ["N", 0.5, 0.0, 0.4291], ["N", 0.6667, 0.3333, 0.4291], ["N", 0.8333, 0.6667, 0.4291], ["N", 0.8333, 0.1667, 0.4291], ["Ga", 0.0, 0.5, 0.3863], ["Ga", 0.1667, 0.8333, 0.3863], ["Ga", 0.0, 0.0, 0.3863], ["Ga", 0.1667, 0.3333, 0.3863], ["Ga", 0.3333, 0.6667, 0.3863], ["Ga", 0.3333, 0.1667, 0.3863], ["Ga", 0.5, 0.5, 0.3863], ["Ga", 0.6667, 0.8333, 0.3863], ["Ga", 0.5, 0.0, 0.3863], ["Ga", 0.6667, 0.3333, 0.3863], ["Ga", 0.8333, 0.6667, 0.3863], ["Ga", 0.8333, 0.1667, 0.3863], ["N", 0.1667, 0.6667, 0.3723], ["N", 0.3333, 1.0, 0.3723], ["N", 0.1667, 0.1667, 0.3723], ["N", 0.3333, 0.5, 0.3723], ["N", 0.5, 0.8333, 0.3723], ["N", 0.5, 0.3333, 0.3723], ["N", 0.6667, 0.6667, 0.3723], ["N", 0.8333, 1.0, 0.3723], ["N", 0.6667, 0.1667, 0.3723], ["N", 0.8333, 0.5, 0.3723], ["N", 0.0, 0.8333, 0.3723], ["N", 1.0, 0.3333, 0.3723], ["H", 0.3333, 1.0, 0.35], ["H", 0.1667, 0.1667, 0.35], ["H", 0.3333, 0.5, 0.35], ["H", 0.5, 0.8333, 0.35], ["H", 0.6667, 0.6667, 0.35], ["H", 0.6667, 0.1667, 0.35], ["H", 0.8333, 0.5, 0.35], ["H", 0.0, 0.8333, 0.35], ["H", 1.0, 0.3333, 0.35], ["Ga", 0.0081, 0.502, 0.0021], ["Ga", 0.1648, 0.8339, 0.0006], ["Ga", 0.9999, 0.9995, 0.0017], ["Ga", 0.1667, 0.3305, 0.0006], ["Ga", 0.3314, 0.6666, 0.0017], ["Ga", 0.3357, 0.1645, 0.9995], ["Ga", 0.4978, 0.495, 0.9996], ["Ga", 0.6673, 0.8315, 0.9994], ["Ga", 0.5037, 0.0029, 0.9998], ["Ga", 0.6738, 0.3335, 0.9975], ["Ga", 0.8375, 0.6677, 0.999], ["Ga", 0.8331, 0.166, 0.0011], ["N", 0.1696, 0.6712, 0.0154], ["N", 0.3349, 0.9994, 0.014], ["N", 0.1694, 0.1653, 0.0144], ["N", 0.3331, 0.4979, 0.0142], ["N", 0.5018, 0.8342, 0.0136], ["N", 0.5056, 0.3328, 0.0125], ["N", 0.6669, 0.6626, 0.0127], ["N", 0.8311, 0.9977, 0.0144], ["N", 0.6693, 0.1692, 0.0142], ["N", 0.8365, 0.5005, 0.0133], ["N", 0.9985, 0.8329, 0.0147], ["N", 0.002, 0.3316, 0.0146], ["Ga", 0.1673, 0.6679, 0.0575], ["Ga", 0.3336, 0.0001, 0.0565], ["Ga", 0.1674, 0.1665, 0.0569], ["Ga", 0.3333, 0.4995, 0.0569], ["Ga", 0.5006, 0.8341, 0.0565], ["Ga", 0.5013, 0.3333, 0.056], ["Ga", 0.6669, 0.6661, 0.0561], ["Ga", 0.8326, 0.9994, 0.0569], ["Ga", 0.6669, 0.1675, 0.0567], ["Ga", 0.8329, 0.4999, 0.0563], ["Ga", 0.9996, 0.8329, 0.057], ["Ga", 0.0004, 0.3329, 0.0571], ["N", 0.0, 0.5, 0.0708], ["N", 0.1667, 0.8333, 0.0708], ["N", 0.0, 0.0, 0.0708], ["N", 0.1667, 0.3333, 0.0708], ["N", 0.3333, 0.6667, 0.0708], ["N", 0.3333, 0.1667, 0.0708], ["N", 0.5, 0.5, 0.0708], ["N", 0.6667, 0.8333, 0.0708], ["N", 0.5, 0.0, 0.0708], ["N", 0.6667, 0.3333, 0.0708], ["N", 0.8333, 0.6667, 0.0708], ["N", 0.8333, 0.1667, 0.0708], ["Ga", 0.0, 0.5, 0.1136], ["Ga", 0.1667, 0.8333, 0.1136], ["Ga", 0.0, 0.0, 0.1136], ["Ga", 0.1667, 0.3333, 0.1136], ["Ga", 0.3333, 0.6667, 0.1136], ["Ga", 0.3333, 0.1667, 0.1136], ["Ga", 0.5, 0.5, 0.1136], ["Ga", 0.6667, 0.8333, 0.1136], ["Ga", 0.5, 0.0, 0.1136], ["Ga", 0.6667, 0.3333, 0.1136], ["Ga", 0.8333, 0.6667, 0.1136], ["Ga", 0.8333, 0.1667, 0.1136], ["N", 0.1667, 0.6667, 0.1276], ["N", 0.3333, 1.0, 0.1276], ["N", 0.1667, 0.1667, 0.1276], ["N", 0.3333, 0.5, 0.1276], ["N", 0.5, 0.8333, 0.1276], ["N", 0.5, 0.3333, 0.1276], ["N", 0.6667, 0.6667, 0.1276], ["N", 0.8333, 1.0, 0.1276], ["N", 0.6667, 0.1667, 0.1276], ["N", 0.8333, 0.5, 0.1276], ["N", 0.0, 0.8333, 0.1276], ["N", 1.0, 0.3333, 0.1276], ["Ga", 0.1667, 0.6667, 0.1704], ["Ga", 0.3333, 1.0, 0.1704], ["Ga", 0.1667, 0.1667, 0.1704], ["Ga", 0.3333, 0.5, 0.1704], ["Ga", 0.5, 0.8333, 0.1704], ["Ga", 0.5, 0.3333, 0.1704], ["Ga", 0.6667, 0.6667, 0.1704], ["Ga", 0.8333, 1.0, 0.1704], ["Ga", 0.6667, 0.1667, 0.1704], ["Ga", 0.8333, 0.5, 0.1704], ["Ga", 0.0, 0.8333, 0.1704], ["Ga", 1.0, 0.3333, 0.1704], ["N", 0.0, 0.5, 0.1843], ["N", 0.1667, 0.8333, 0.1843], ["N", 0.0, 0.0, 0.1843], ["N", 0.1667, 0.3333, 0.1843], ["N", 0.3333, 0.6667, 0.1843], ["N", 0.3333, 0.1667, 0.1843], ["N", 0.5, 0.5, 0.1843], ["N", 0.6667, 0.8333, 0.1843], ["N", 0.5, 0.0, 0.1843], ["N", 0.6667, 0.3333, 0.1843], ["N", 0.8333, 0.6667, 0.1843], ["N", 0.8333, 0.1667, 0.1843], ["Ga", 0.0, 0.5, 0.2271], ["Ga", 0.1667, 0.8333, 0.2271], ["Ga", 0.0, 0.0, 0.2271], ["Ga", 0.1667, 0.3333, 0.2271], ["Ga", 0.3333, 0.6667, 0.2271], ["Ga", 0.3333, 0.1667, 0.2271], ["Ga", 0.5, 0.5, 0.2271], ["Ga", 0.6667, 0.8333, 0.2271], ["Ga", 0.5, 0.0, 0.2271], ["Ga", 0.6667, 0.3333, 0.2271], ["Ga", 0.8333, 0.6667, 0.2271], ["Ga", 0.8333, 0.1667, 0.2271], ["N", 0.1667, 0.6667, 0.2411], ["N", 0.3333, 1.0, 0.2411], ["N", 0.1667, 0.1667, 0.2411], ["N", 0.3333, 0.5, 0.2411], ["N", 0.5, 0.8333, 0.2411], ["N", 0.5, 0.3333, 0.2411], ["N", 0.6667, 0.6667, 0.2411], ["N", 0.8333, 1.0, 0.2411], ["N", 0.6667, 0.1667, 0.2411], ["N", 0.8333, 0.5, 0.2411], ["N", 0.0, 0.8333, 0.2411], ["N", 1.0, 0.3333, 0.2411], ["H", 0.3333, 1.0, 0.2634], ["H", 0.1667, 0.1667, 0.2634], ["H", 0.3333, 0.5, 0.2634], ["H", 0.5, 0.8333, 0.2634], ["H", 0.6667, 0.6667, 0.2634], ["H", 0.6667, 0.1667, 0.2634], ["H", 0.8333, 0.5, 0.2634], ["H", 0.0, 0.8333, 0.2634], ["H", 1.0, 0.3333, 0.2634], ["O", 0.7459, 0.6886, 0.793], ["Ga", 0.9847, 0.155, 0.9443], ["Zr", 0.6574, 0.1448, 0.6871], ["O", 0.0008, 0.1862, 0.6933], ["Ga", 0.1034, 0.7521, 0.7898], ["O", 0.7931, 0.4616, 0.8683], ["O", 0.6692, 0.3438, 0.6544], ["O", 0.8461, 0.9657, 0.7523], ["O", 0.4757, 0.5072, 0.651], ["O", 0.1034, 0.9445, 0.7027], ["O", 0.41, 0.8482, 0.8619], ["O", 0.2397, 0.5377, 0.9058], ["O", 0.457, 0.4776, 0.9583], ["Ga", 0.0942, 0.1548, 0.8174], ["Ga", 0.1367, 0.1122, 0.8862], ["Zr", 0.045, 0.4567, 0.8136], ["Ga", 0.8473, 0.4954, 0.6725], ["O", 0.3894, 0.7509, 0.7558], ["Ga", 0.8238, 0.1135, 0.8852], ["Zr", 0.1546, 0.1458, 0.6844], ["O", 0.4643, 0.3554, 0.7532], ["Ga", 0.9995, 0.8618, 0.9387], ["O", 0.2765, 0.2946, 0.903], ["O", 0.6377, 0.7924, 0.9596], ["O", 0.5317, 0.2282, 0.7053], ["O", 0.73, 0.0299, 0.7054], ["O", 0.6772, 0.007, 0.9129], ["Ga", 0.876, 0.515, 0.9446], ["O", 0.9867, 0.1369, 0.9049], ["O", 0.7409, 0.4672, 0.7599], ["Ga", 0.3858, 0.8039, 0.8219], ["Ga", 0.4656, 0.6412, 0.9452], ["Ga", 0.3794, 0.7024, 0.8873], ["O", 0.494, 0.9991, 0.6574], ["O", 0.324, 0.189, 0.6548], ["O", 0.833, 0.1589, 0.9606], ["O", 0.8515, 0.8313, 0.9115], ["O", 0.533, 0.1931, 0.7853], ["O", 0.2206, 0.1235, 0.798], ["Ga", 0.7022, 0.8567, 0.9209], ["Ga", 0.7409, 0.9884, 0.825], ["Ga", 0.3244, 0.828, 0.6677], ["O", 0.302, 0.8005, 0.9165], ["O", 0.8705, 0.6732, 0.9583], ["O", 0.4735, 0.5567, 0.791], ["Ga", 0.7605, 0.0675, 0.7478], ["Zr", 0.5607, 0.6228, 0.8313], ["Ga", 0.3227, 0.5141, 0.6705], ["O", 0.1741, 0.1608, 0.733], ["O", 0.3192, 0.6499, 0.9615], ["O", 0.5137, 0.0379, 0.9603], ["O", 0.4596, 0.6405, 0.6995], ["Zr", 0.5317, 0.0637, 0.869], ["O", 0.9952, 0.5772, 0.9124], ["O", 0.3337, 0.6767, 0.651], ["O", 0.6988, 0.0559, 0.7913], ["Ga", 0.4937, 0.2002, 0.7453], ["Zr", 0.3297, 0.9861, 0.9333], ["O", 0.1722, 0.8301, 0.654], ["O", 0.5035, 0.1195, 0.9087], ["Ga", 0.311, 0.6335, 0.7204], ["O", 0.5774, 0.0679, 0.7361], ["O", 0.6483, 0.5365, 0.694], ["O", 0.7206, 0.124, 0.8512], ["O", 0.8326, 0.3795, 0.8124], ["Ga", 0.879, 0.8535, 0.8693], ["O", 0.3417, 0.1712, 0.959], ["Ga", 0.8352, 0.9959, 0.6767], ["Ga", 0.9553, 0.7808, 0.6873], ["Ga", 0.7161, 0.2295, 0.7896], ["Ga", 0.1712, 0.6222, 0.9328], ["O", 0.168, 0.35, 0.6523], ["O", 0.6783, 0.8353, 0.655], ["O", 0.1608, 0.9954, 0.9162], ["O", 0.8029, 0.1455, 0.6546], ["O", 0.8393, 0.344, 0.6988], ["O", 0.9748, 0.462, 0.6519], ["Ga", 0.405, 0.911, 0.7397], ["Ga", 0.143, 0.9887, 0.7426], ["O", 0.0598, 0.9613, 0.8614], ["Zr", 0.8015, 0.5443, 0.8313], ["O", 0.0562, 0.5825, 0.7694], ["O", 0.2602, 0.6205, 0.8114], ["O", 0.1725, 0.5019, 0.6962], ["O", 0.8204, 0.8296, 0.697], ["Ga", 0.9267, 0.4352, 0.8842], ["O", 0.0311, 0.5192, 0.9625], ["O", 0.157, 0.852, 0.9608], ["O", 0.9967, 0.0137, 0.6539], ["O", 0.9771, 0.9934, 0.9614], ["O", 0.78, 0.9461, 0.865], ["O", 0.9358, 0.6161, 0.706], ["O", 0.8297, 0.2678, 0.7555], ["O", 0.432, 0.1075, 0.8422], ["Ga", 0.6817, 0.1622, 0.9362], ["O", 0.72, 0.3445, 0.9566], ["O", 0.0726, 0.3046, 0.8039], ["O", 0.2615, 0.4773, 0.7485], ["O", 0.8683, 0.6606, 0.6538], ["O", 0.3174, 0.803, 0.7073], ["O", 0.2941, 0.8837, 0.802], ["O", 0.0579, 0.4311, 0.8592], ["Ga", 0.3143, 0.3066, 0.9415], ["O", 0.8251, 0.2684, 0.9051], ["Ga", 0.6051, 0.4989, 0.7772], ["Ga", 0.3438, 0.5962, 0.7787], ["Ga", 0.3044, 0.3438, 0.7383], ["Zr", 0.5062, 0.3614, 0.6776], ["O", 0.3894, 0.5643, 0.8592], ["Ga", 0.8682, 0.8674, 0.7806], ["Zr", 0.8946, 0.4713, 0.7398], ["O", 0.1532, 0.2964, 0.96], ["O", 0.0104, 0.6542, 0.8225], ["O", 0.0323, 0.8521, 0.7697], ["O", 0.3235, 0.0194, 0.7489], ["O", 0.5286, 0.7101, 0.9085], ["O", 0.7489, 0.6862, 0.8526], ["Ga", 0.3583, 0.0858, 0.8053], ["Ga", 0.2228, 0.4067, 0.8747], ["O", 0.3283, 0.349, 0.6975], ["Ga", 0.0153, 0.3499, 0.6776], ["Ga", 0.6391, 0.6965, 0.6848], ["O", 0.5627, 0.8107, 0.8214], ["O", 0.9102, 0.9937, 0.813], ["O", 0.5971, 0.458, 0.8189], ["O", 0.1566, 0.2368, 0.8547]]}, "definitions": "The barrier for holes is the channel's valence edge less the insulator's, and that for electrons is the insulator's conduction edge less the channel's. By our own rule, the glass's valence edge passes over one filled level for every 20 anions, which in oxides usually puts it 0.2 to 0.7 eV under the highest, and with nitrogen can put it further. Its conduction edge passes over up to as many empty levels that are spread over fewer than ten atoms.", "run_times": ["r²SCAN and HSE06 on the channel's crystal (4 atoms): 11 s on 16 vCPUs (Intel Xeon).", "melt, quench and vibrations of the glass with PET-MAD, 6 runs (117 atoms): 2,547 to 2,969 s each on 4 vCPUs (AMD EPYC).", "r²SCAN relaxation of the glass in the DFT code, 6 runs (117 atoms): 190 to 483 s each on 16 vCPUs (AMD EPYC, Intel Xeon).", "levels of the glass in the DFT code, once with HSE06 and twice with dielectric-dependent PBE0, 6 runs (117 atoms): 322 to 690 s each on 16 vCPUs (AMD EPYC, Intel Xeon).", "melt and quench of the insulator on the channel with PET-MAD, 10 runs (294 atoms): 1,564 to 2,361 s each on 16 vCPUs (AMD EPYC).", "r²SCAN relaxation of the stack in the DFT code, 10 runs (384 atoms): 300 to 1,093 s each on 16 vCPUs (AMD EPYC, Intel Xeon)."]}